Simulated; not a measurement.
{"series": "A free film of monoclinic (P2₁/c) ZrO2 with (111) faces, 5 layers of cations thick, at its crystal's own lattice, with n × (HCl taken up) on each face of the cell", "what_changes": "the number n", "about": "These values are gathered from the members' own records, and the series may have further members that aren't given here. A pair of members is compared in the methods that have both. The methods disagree on it if two put it in opposite orders, each by more than any stated margin, and it's otherwise too close to tell if one is within that margin. Signs are counted likewise. A percentage is null where the mean size is within the margin. Agreement between methods doesn't show that they're right.", "quantities": [{"quantity": "the mean surface energy of its two faces, against free HCl at 0 K, in J/m²", "methods_and_checks": ["Single points, in VASP unless another code is named, on r²SCAN+rVV10 structures that the learned potential PET-MAD searched, at 0 K with static nuclei. One-shot HSE06 is HSE06's energy and levels on r²SCAN+rVV10's orbitals, without self-consistency. It hasn't been checked against measurements. A search with twice the effort, from another seed, found a lower form, by over 0.02 J/m², in 3 of 34 films with an ending or moved ions that keep their phase. The largest gain was 0.09 J/m², or 8% of their mean surface energy. The records give the forms so found, but a film with no such start may have missed as much."], "members": [{"member": "n = 1", "r²SCAN+rVV10": 0.91, "r²SCAN": 0.74, "PBEsol": 0.707, "LDA": 0.829, "one-shot HSE06": 0.68}, {"member": "n = 3", "r²SCAN+rVV10": 0.022, "r²SCAN": -0.014, "PBEsol": -0.039, "LDA": -0.199, "one-shot HSE06": 0.014}], "agreement": {"margin": 0.02, "all methods": {"on_each_member's_sign": {"agree": 1, "disagree": 1}, "on_each_pair's_order": {"agree": 1, "disagree": 0}}, "r²SCAN against r²SCAN+rVV10": {"on_each_member's_sign": {"agree": 1, "disagree": 0, "too_close_to_tell": 1}, "on_each_pair's_order": {"agree": 1, "disagree": 0}, "mean_difference": -0.103, "mean_absolute_difference_as_percent_of_the_mean_size": 22.1, "mean_absolute_difference_in_changes_between_members_as_percent_of_their_mean_size": 15.1}, "PBEsol against r²SCAN+rVV10": {"on_each_member's_sign": {"agree": 1, "disagree": 1}, "on_each_pair's_order": {"agree": 1, "disagree": 0}, "mean_difference": -0.132, "mean_absolute_difference_as_percent_of_the_mean_size": 28.3, "mean_absolute_difference_in_changes_between_members_as_percent_of_their_mean_size": 16.0}, "LDA against r²SCAN+rVV10": {"on_each_member's_sign": {"agree": 1, "disagree": 1}, "on_each_pair's_order": {"agree": 1, "disagree": 0}, "mean_difference": -0.151, "mean_absolute_difference_as_percent_of_the_mean_size": 32.4, "mean_absolute_difference_in_changes_between_members_as_percent_of_their_mean_size": 15.8}, "one-shot HSE06 against r²SCAN+rVV10": {"on_each_member's_sign": {"agree": 1, "disagree": 0, "too_close_to_tell": 1}, "on_each_pair's_order": {"agree": 1, "disagree": 0}, "mean_difference": -0.119, "mean_absolute_difference_as_percent_of_the_mean_size": 25.5, "mean_absolute_difference_in_changes_between_members_as_percent_of_their_mean_size": 25.0}}}, {"quantity": "the film's energy over the compound's usual crystal, against free HCl at 0 K, in meV per cation", "methods_and_checks": ["Single points, in VASP unless another code is named, on r²SCAN+rVV10 structures that the learned potential PET-MAD searched, at 0 K with static nuclei. One-shot HSE06 is HSE06's energy and levels on r²SCAN+rVV10's orbitals, without self-consistency. It hasn't been checked against measurements. A search with twice the effort, from another seed, found a lower form, by over 0.02 J/m², in 3 of 34 films with an ending or moved ions that keep their phase. The largest gain was 0.09 J/m², or 8% of their mean surface energy. The records give the forms so found, but a film with no such start may have missed as much."], "members": [{"member": "n = 1", "r²SCAN+rVV10": 280.7, "r²SCAN": 228.3, "PBEsol": 218.2, "LDA": 255.7, "one-shot HSE06": 209.7}, {"member": "n = 3", "r²SCAN+rVV10": 6.8, "r²SCAN": -4.2, "PBEsol": -11.9, "LDA": -61.4, "one-shot HSE06": 4.2}], "agreement": {"margin": 3.0, "all methods": {"on_each_member's_sign": {"agree": 1, "disagree": 1}, "on_each_pair's_order": {"agree": 1, "disagree": 0}}, "r²SCAN against r²SCAN+rVV10": {"on_each_member's_sign": {"agree": 1, "disagree": 1}, "on_each_pair's_order": {"agree": 1, "disagree": 0}, "mean_difference": -31.7, "mean_absolute_difference_as_percent_of_the_mean_size": 22.1, "mean_absolute_difference_in_changes_between_members_as_percent_of_their_mean_size": 15.1}, "PBEsol against r²SCAN+rVV10": {"on_each_member's_sign": {"agree": 1, "disagree": 1}, "on_each_pair's_order": {"agree": 1, "disagree": 0}, "mean_difference": -40.6, "mean_absolute_difference_as_percent_of_the_mean_size": 28.2, "mean_absolute_difference_in_changes_between_members_as_percent_of_their_mean_size": 16.0}, "LDA against r²SCAN+rVV10": {"on_each_member's_sign": {"agree": 1, "disagree": 1}, "on_each_pair's_order": {"agree": 1, "disagree": 0}, "mean_difference": -46.6, "mean_absolute_difference_as_percent_of_the_mean_size": 32.4, "mean_absolute_difference_in_changes_between_members_as_percent_of_their_mean_size": 15.8}, "one-shot HSE06 against r²SCAN+rVV10": {"on_each_member's_sign": {"agree": 2, "disagree": 0}, "on_each_pair's_order": {"agree": 1, "disagree": 0}, "mean_difference": -36.8, "mean_absolute_difference_as_percent_of_the_mean_size": 25.6, "mean_absolute_difference_in_changes_between_members_as_percent_of_their_mean_size": 25.0}}}, {"quantity": "the film's gap, in eV", "methods_and_checks": ["Single points, in VASP unless another code is named, on r²SCAN+rVV10 structures that the learned potential PET-MAD searched, at 0 K with static nuclei. One-shot HSE06 is HSE06's energy and levels on r²SCAN+rVV10's orbitals, without self-consistency. The crystals' ionisation energies in HSE06, one-shot or self-consistent, against 9 from photoemission on oxides and GaN: 7% off on average (our mark is 10%), and 3 are too large in size; the changes between them are 71% off (mark 50%), and 24 of 27 go the right way. This missed our marks. A search with twice the effort, from another seed, found a lower form, by over 0.02 J/m², in 3 of 34 films with an ending or moved ions that keep their phase. The largest gain was 0.09 J/m², or 8% of their mean surface energy. The records give the forms so found, but a film with no such start may have missed as much. With hydrogen on the faces, the levels depend on which of several nearly tied arrangements is lowest. In 33 of our first 94 watered films with several forms, those within 0.1 eV of each other differed by over 0.5 eV in the vacuum's step, and by up to 1.9 eV, or 30% of an ionisation energy. One-shot gaps are wider than self-consistent ones by 10% in TiO2, 32% in CeO2, and within 5% of them in our other compounds that had both."], "members": [{"member": "n = 1", "r²SCAN+rVV10": 4.04, "one-shot HSE06": 5.18}, {"member": "n = 3", "r²SCAN+rVV10": 3.36, "one-shot HSE06": 4.46}], "agreement": {"margin": 0.05, "one-shot HSE06 against r²SCAN+rVV10": {"on_each_member's_sign": {"agree": 2, "disagree": 0}, "on_each_pair's_order": {"agree": 1, "disagree": 0}, "mean_difference": 1.12, "mean_absolute_difference_as_percent_of_the_mean_size": 30.3, "mean_absolute_difference_in_changes_between_members_as_percent_of_their_mean_size": 5.9}}}, {"quantity": "the crystal's ionisation energy through the film's faces, as their mean, in eV", "methods_and_checks": ["Single points, in VASP unless another code is named, on r²SCAN+rVV10 structures that the learned potential PET-MAD searched, at 0 K with static nuclei. One-shot HSE06 is HSE06's energy and levels on r²SCAN+rVV10's orbitals, without self-consistency. The crystals' ionisation energies in HSE06, one-shot or self-consistent, against 9 from photoemission on oxides and GaN: 7% off on average (our mark is 10%), and 3 are too large in size; the changes between them are 71% off (mark 50%), and 24 of 27 go the right way. This missed our marks. A search with twice the effort, from another seed, found a lower form, by over 0.02 J/m², in 3 of 34 films with an ending or moved ions that keep their phase. The largest gain was 0.09 J/m², or 8% of their mean surface energy. The records give the forms so found, but a film with no such start may have missed as much. With hydrogen on the faces, the levels depend on which of several nearly tied arrangements is lowest. In 33 of our first 94 watered films with several forms, those within 0.1 eV of each other differed by over 0.5 eV in the vacuum's step, and by up to 1.9 eV, or 30% of an ionisation energy. One-shot gaps are wider than self-consistent ones by 10% in TiO2, 32% in CeO2, and within 5% of them in our other compounds that had both."], "members": [{"member": "n = 1", "r²SCAN+rVV10": 8.07, "one-shot HSE06": 8.8}, {"member": "n = 3", "r²SCAN+rVV10": 9.06, "one-shot HSE06": 9.79}], "agreement": {"margin": 0.05, "one-shot HSE06 against r²SCAN+rVV10": {"on_each_member's_sign": {"agree": 2, "disagree": 0}, "on_each_pair's_order": {"agree": 1, "disagree": 0}, "mean_difference": 0.73, "mean_absolute_difference_as_percent_of_the_mean_size": 8.5, "mean_absolute_difference_in_changes_between_members_as_percent_of_their_mean_size": 0.0}}}, {"quantity": "the energy of the change from the bare film, against free HCl at 0 K, in eV for each (HCl taken up)", "methods_and_checks": ["Single points, in VASP unless another code is named, on r²SCAN+rVV10 structures that the learned potential PET-MAD searched, at 0 K with static nuclei. One-shot HSE06 is HSE06's energy and levels on r²SCAN+rVV10's orbitals, without self-consistency. It hasn't been checked against measurements. A search with twice the effort, from another seed, found a lower form, by over 0.02 J/m², in 3 of 34 films with an ending or moved ions that keep their phase. The largest gain was 0.09 J/m², or 8% of their mean surface energy. The records give the forms so found, but a film with no such start may have missed as much."], "members": [{"member": "n = 1", "r²SCAN+rVV10": -2.017, "r²SCAN": -1.851, "PBEsol": -1.774, "LDA": -2.128, "one-shot HSE06": -1.735}, {"member": "n = 3", "r²SCAN+rVV10": -1.585, "r²SCAN": -1.392, "PBEsol": -1.359, "LDA": -1.766, "one-shot HSE06": -1.263}], "agreement": {"margin": 0.03, "all methods": {"on_each_member's_sign": {"agree": 2, "disagree": 0}, "on_each_pair's_order": {"agree": 1, "disagree": 0}}, "r²SCAN against r²SCAN+rVV10": {"on_each_member's_sign": {"agree": 2, "disagree": 0}, "on_each_pair's_order": {"agree": 1, "disagree": 0}, "mean_difference": 0.179, "mean_absolute_difference_as_percent_of_the_mean_size": 10.0, "mean_absolute_difference_in_changes_between_members_as_percent_of_their_mean_size": 6.3}, "PBEsol against r²SCAN+rVV10": {"on_each_member's_sign": {"agree": 2, "disagree": 0}, "on_each_pair's_order": {"agree": 1, "disagree": 0}, "mean_difference": 0.234, "mean_absolute_difference_as_percent_of_the_mean_size": 13.0, "mean_absolute_difference_in_changes_between_members_as_percent_of_their_mean_size": 3.9}, "LDA against r²SCAN+rVV10": {"on_each_member's_sign": {"agree": 2, "disagree": 0}, "on_each_pair's_order": {"agree": 1, "disagree": 0}, "mean_difference": -0.146, "mean_absolute_difference_as_percent_of_the_mean_size": 8.1, "mean_absolute_difference_in_changes_between_members_as_percent_of_their_mean_size": 16.2}, "one-shot HSE06 against r²SCAN+rVV10": {"on_each_member's_sign": {"agree": 2, "disagree": 0}, "on_each_pair's_order": {"agree": 1, "disagree": 0}, "mean_difference": 0.302, "mean_absolute_difference_as_percent_of_the_mean_size": 16.8, "mean_absolute_difference_in_changes_between_members_as_percent_of_their_mean_size": 9.3}}}, {"quantity": "the mean surface stress, in N/m", "methods_and_checks": ["Single points, in VASP unless another code is named, on r²SCAN+rVV10 structures that the learned potential PET-MAD searched, at 0 K with static nuclei. One-shot HSE06 is HSE06's energy and levels on r²SCAN+rVV10's orbitals, without self-consistency. It hasn't been checked against measurements. A search with twice the effort, from another seed, found a lower form, by over 0.02 J/m², in 3 of 34 films with an ending or moved ions that keep their phase. The largest gain was 0.09 J/m², or 8% of their mean surface energy. The records give the forms so found, but a film with no such start may have missed as much."], "members": [{"member": "n = 1", "r²SCAN+rVV10": 2.36}, {"member": "n = 3", "r²SCAN+rVV10": -1.49}]}]}